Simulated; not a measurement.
{"formula": "La6CoIn2C", "space_group": "R-3", "property": "magnetic ground state among collinear orders", "method": {"name": "r²SCAN", "program": "dft", "known_error": "On metals of V to Ni other than oxides and halides in our tests, it told rightly whether a magnet has a net moment or is an antiferromagnet in 82 of 96, made strong magnets' net moments 14% too large on average, and gave moments to 13 of 22 that have no magnetic order. Its competing phases and elements may have used any of our builds. Put on one zero, their energies agreed within 0.13 meV per atom in nine of ten, but about one magnetic run in fifty ended in another state."}, "notes": ["r²SCAN puts the magnetic metals Cr, Fe and Co too low in energy beside many of their compounds, so one that has been made can seem unstable, most of all where that element is among its competing phases."], "structure": {"cell": {"a": 7.517, "c": 18.204}, "sites": [["La", "18f", 0.0082, 0.4564, 0.2479], ["Co", "3a", 0, 0, 0], ["In", "6c", 0, 0, 0.2513], ["C", "3b", 0, 0, 0.5]], "relaxed_in": "r²SCAN", "starting_structure": "a calculated one from the Alexandria database"}, "values": {"magnetic_order": "none", "kind_of_order_is_decided_in_this_method": true, "net_moment_μB_per_formula_unit": 0.0}, "ground_state": {"method": "r²SCAN", "program": "dft", "energy_above_hull_meV_per_atom": 83}, "notes_on_the_results": {"notes": ["The crystal's relaxation began in space group P-1 with 10 atoms in the primitive cell, and ended within 0.03 Å of the higher symmetry of space group R-3.", "No lower state came from starting with parallel spins."]}}